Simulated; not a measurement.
{"formula": "CeScO3", "space_group": "Pnma", "property": "altermagnetism and spin splitting", "method": {"name": "r²SCAN+U (U = 1 eV on Ce)", "program": "dft", "known_error": "Its classing of a given order agreed with a second analysis for all 137 antiferromagnets in our tests, so it is as sure as the calculated order and structure."}, "notes": ["These values belong to the calculated collinear order, which may well not be the real one, and another order would have others.", "The remaining notes are on the crystal's structure and ground state.", "In our tests on UO₂, CeO₂ and CeF₃, the gap in r²SCAN+U was about 1 to 3 eV too narrow (against the measured gaps in Chen and Kaltsoyannis, J. Phys. Chem. C 126, 11426, 2022; Lukens et al., Chemical Science, 2023; and Itoh et al., Journal of Luminescence, 2009).", "r²SCAN+U can choose the wrong magnetic order, or give one to a crystal that really has none."], "caution": "Some of these results are doubtful; see the notes after them.", "structure": {"cell": {"a": 5.808, "b": 8.049, "c": 5.626}, "sites": [["Ce", "4c", 0.0527, 0.25, 0.4877], ["Sc", "4a", 0, 0, 0], ["O", "4c", 0.4623, 0.25, 0.6045], ["O", "8d", 0.201, 0.5546, 0.6999]], "relaxed_in": "r²SCAN+U (U = 1 eV on Ce)", "starting_structure": "a calculated one from the Materials Project"}, "values": {"is_altermagnet": false, "largest_spin_moment_within_a_sphere_μB": 0.93, "best_other_order_less_best_altermagnet_meV_per_magnetic_atom": -0.1}, "ground_state": {"method": "r²SCAN+U", "program": "dft", "energy_above_hull_meV_per_atom": 0, "magnetic_order": "antiferromagnetic", "kind_of_order_is_decided_in_this_method": false}, "notes_on_the_results": {"notes": ["In the calculated order, spins are opposed in all of the Ce–Ce pairs at 3.95 Å and in all at 4.07 Å. The real crystal's pattern can be another.", "It isn't an altermagnet, since an inversion takes one spin's atoms to the other's, which makes the two spins' bands the same at every k-point. Of the orders that were searched, the best altermagnet lies within 0.5 meV per Ce of it, which is too close to rank. That compares the best order of each sort on the structure and k-points of the search's rougher runs, and so leaves out what each gains by relaxing.", "The remaining notes are on the crystal's structure and ground state.", "Learned potentials relaxed some other structures of this formula and put them higher, and DFT didn't calculate them, so one may still be lower.", "The magnetic order is undecided, since the lowest states are too close to rank with confidence.", "The gap depends on the order: in r²SCAN+U and on the same k-points, another state, with a net moment of 0.5 μB per formula unit, has a gap that is 0.16 eV narrower."]}}